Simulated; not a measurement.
{"material": "amorphous Sb₂₄As₂₁Ge₁₆Se₃₉", "family": "selector and phase-change alloys", "design": {"base": "Se", "second": "As", "second_percent": 21, "third": "Ge", "third_percent": 16, "fourth": "Sb", "fourth_percent": 24}, "nominal_atomic_percent": {"As": 21.0, "Ge": 16.0, "Sb": 24.0, "Se": 39.0}, "method": "One cell of this glass, which learned potentials quenched from the melt and DFT then relaxed. One cell's values scatter about the glass's. The melts were cooled under a load, which was chosen to bring six trial glasses near their measured densities. So fast a quench leaves more disorder than a real glass has, and the composition may really crystallise or unmix. VASP then calculated the cells in r²SCAN+rVV10 at one k-point, without spin. A cell counts as relaxed if no force is over 0.15 eV/Å. A learned potential proposes how the ions follow a strain or a field, and directions in which it slides are pinned. That can leave one cell's modulus a fifth too high. The moduli are Voigt's averages, an upper bound. Neighbours are counted within 0.4 Å of the sum of their covalent radii but not across four-membered rings, and their means are over the atoms. The mean bond length averages each kind of bond's median. The formation energy is from the elements' crystals and molecules, whose runs had their own cutoff and k-meshes, with no correction. The electrons' responses are plain r²SCAN's. The spectrum is of independent electrons on a finer mesh, with the empty bands raised by HSE06's shift. Tauc's line is fitted where α is 100,000 to 400,000 per cm. The index is at 1550 nm, from that spectrum alone. The index leaves out the defects' absorption, below the Tauc gap or under 0.25 eV in r²SCAN. A nearly gapless cell's index can be a fifth from the others'.", "check_against_measurements": {"summary": "Against measurements on chalcogenide films and glasses, this method's mean error, and its root-mean-square error in a change, were: density 3% low and 4% (32 cases, and 1 with no value); Young's modulus 14% low and 20% (32 cases); index 7% high and 11% (18 cases); dielectric constant κ 4% high and 24% (8 cases, and 2 with no value); Tauc gap 22% low and 29% (27 cases). Over amorphous materials of all sorts, they were 1% high and 2% for 50 bond lengths, and 1% high and 13% for 53 coordination numbers. Between like materials the Tauc gap did no better than predicting no change. There were too few cases to judge dielectric constant κ. No formation energy or thermal conductivity was compared.", "properties": {"density": {"bar": "met", "least_change_taken_as_resolved": "10%"}, "Young's modulus": {"bar": "missed, with an error in a change of 20%, against a bar of 13% and 44% for predicting no change", "least_change_taken_as_resolved": "22%"}, "refractive index": {"bar": "missed, with an error in a change of 11%, against a bar of 3.5% and 22% for predicting no change", "least_change_taken_as_resolved": "13%"}, "mean bond length": {"bar": "missed, with an error in a change of 2.7% among films, against a bar of 2% and 22% for predicting no change", "least_change_taken_as_resolved": "4%"}, "mean coordination number": {"bar": "missed, with an error in a change of 13% (15% among films), against a bar of 10% and 69% for predicting no change", "least_change_taken_as_resolved": "17%"}}, "failed": {"Tauc gap, between like materials": "an error in a change of 29%, against a bar of 9% and 24% for predicting no change"}}, "atoms_in_the_cell": {"As": 21, "Ge": 16, "Sb": 23, "Se": 38}, "density_g_per_cm3": 5.098, "youngs_modulus_gpa": 27.208, "mean_coordination": 2.857, "mean_bond_length_angstrom": 2.558, "formation_energy_ev_per_atom": -0.077, "bulk_modulus_gpa": 20.488, "shear_modulus_gpa": 10.639, "failures": [], "structure_from_the_learned_potential": {"cubic_cell_side_angstrom": 14.013, "positions_angstrom": {"As": [[4.025, 0.927, 4.594], [5.22, 5.717, 4.638], [5.665, 10.076, 5.444], [7.92, 10.516, 2.483], [2.968, 8.878, 3.832], [13.832, 8.477, 2.204], [3.162, 12.701, 4.012], [13.795, 4.272, 0.59], [8.732, 13.654, 9.296], [1.798, 7.008, 2.652], [12.506, 11.128, 6.648], [6.885, 8.701, 3.864], [1.429, 5.893, 4.817], [10.411, 5.787, 8.736], [6.547, 3.679, 4.396], [6.663, 6.228, 7.132], [9.031, 11.635, 4.375], [4.924, 8.159, 2.465], [3.268, 4.248, 4.519], [3.663, 4.185, 2.075], [8.802, 3.298, 11.279]], "Ge": [[6.607, 2.407, 11.895], [11.978, 7.267, 10.062], [4.988, 10.231, 1.124], [11.66, 9.086, 7.798], [6.162, 7.571, 13.215], [11.47, 5.805, 6.521], [11.086, 7.848, 13.759], [7.042, 4.251, 0.711], [1.566, 10.261, 2.325], [1.94, 12.609, 6.106], [9.095, 3.777, 4.589], [8.608, 7.402, 8.234], [13.686, 4.297, 4.177], [5.579, 13.594, 11.376], [5.388, 8.347, 7.155], [1.629, 2.922, 1.524]], "Sb": [[7.713, 11.124, 6.82], [8.06, 8.986, 10.319], [10.748, 11.908, 13.055], [12.026, 0.619, 1.245], [0.96, 12.86, 2.446], [1.378, 4.648, 8.987], [2.252, 13.865, 9.345], [11.836, 5.242, 2.455], [10.187, 0.975, 11.198], [12.235, 2.612, 13.169], [12.492, 13.593, 8.13], [9.379, 2.702, 7.044], [3.18, 6.873, 9.64], [0.45, 1.202, 12.052], [5.375, 2.104, 2.461], [0.796, 5.651, 12.507], [3.369, 9.15, 11.552], [6.47, 2.504, 6.866], [11.662, 10.707, 4.149], [0.471, 9.753, 11.661], [5.393, 5.019, 9.22], [8.577, 0.232, 3.928], [6.255, 13.918, 5.69]], "Se": [[2.822, 10.847, 0.312], [7.399, 6.718, 0.988], [0.726, 10.498, 6.071], [3.789, 7.172, 13.254], [3.467, 3.78, 7.779], [5.903, 9.8, 8.987], [0.802, 0.573, 6.765], [7.489, 12.263, 10.834], [1.919, 3.475, 11.3], [5.514, 1.494, 9.956], [9.349, 8.964, 6.503], [9.814, 6.052, 4.729], [3.063, 7.89, 7.282], [10.939, 8.854, 11.475], [10.434, 11.989, 9.256], [10.112, 0.437, 6.044], [5.42, 4.198, 12.842], [12.86, 7.64, 6.137], [13.171, 12.854, 13.575], [6.069, 12.063, 2.238], [12.763, 13.023, 3.887], [0.099, 8.284, 9.52], [10.842, 10.046, 0.846], [0.169, 12.314, 9.733], [9.68, 13.656, 0.693], [7.167, 6.724, 11.224], [13.689, 8.023, 13.84], [9.222, 3.839, 13.551], [0.494, 2.124, 3.485], [12.481, 5.307, 11.409], [3.636, 12.352, 7.752], [3.463, 12.591, 11.46], [2.192, 1.17, 0.053], [12.063, 1.857, 9.639], [6.445, 9.942, 13.239], [12.61, 3.731, 6.246], [10.387, 3.036, 2.669], [6.292, 0.58, 13.414]]}}, "structure_relaxed_by_dft": {"cubic_cell_side_angstrom": 14.062, "positions_angstrom": {"As": [[3.941, 0.993, 4.66], [5.205, 5.692, 4.637], [5.736, 10.175, 5.438], [7.879, 10.775, 2.418], [3.03, 8.89, 3.898], [13.82, 8.488, 2.558], [3.067, 12.812, 4.012], [13.8, 4.322, 0.535], [8.635, 13.712, 9.334], [1.789, 7.046, 2.728], [12.412, 11.221, 6.502], [6.979, 8.838, 3.797], [1.385, 5.918, 4.895], [10.591, 5.842, 8.809], [6.555, 3.658, 4.386], [6.586, 6.174, 6.785], [8.996, 11.722, 4.44], [4.961, 8.264, 2.475], [3.191, 4.218, 4.594], [3.588, 4.228, 2.139], [8.728, 3.248, 11.297]], "Ge": [[6.571, 2.346, 12.008], [12.257, 7.34, 9.928], [4.895, 10.331, 1.162], [11.634, 9.187, 7.745], [6.415, 7.678, 13.36], [11.475, 5.841, 6.532], [10.981, 7.686, 13.644], [7.211, 4.255, 0.778], [1.519, 10.275, 2.471], [1.857, 12.646, 6.128], [9.126, 3.81, 4.542], [8.636, 7.299, 8.315], [13.716, 4.294, 4.217], [5.503, 13.557, 11.444], [5.439, 8.355, 7.063], [1.506, 2.971, 1.614]], "Sb": [[7.752, 11.031, 7.028], [8.479, 8.988, 10.437], [10.592, 11.831, 13.204], [12.191, 0.552, 1.028], [0.874, 12.882, 2.446], [1.457, 4.602, 9.33], [2.192, 13.789, 9.393], [11.965, 5.096, 2.338], [10.089, 0.942, 11.227], [12.512, 2.632, 12.985], [12.485, 13.63, 8.261], [9.427, 2.763, 7.026], [3.422, 6.719, 9.537], [0.918, 1.547, 12.043], [5.253, 2.12, 2.513], [0.844, 6.741, 12.86], [3.833, 8.936, 11.326], [6.55, 2.46, 6.833], [11.585, 10.894, 3.987], [0.924, 9.318, 11.364], [5.503, 4.813, 8.872], [8.567, 0.248, 4.029], [6.15, 13.918, 5.716]], "Se": [[2.687, 10.804, 0.385], [7.568, 6.775, 1.113], [0.593, 10.576, 5.983], [4.054, 7.213, 13.302], [3.388, 3.624, 7.821], [6.121, 9.72, 8.928], [0.816, 0.572, 6.894], [7.4, 12.242, 10.818], [2.301, 3.758, 11.647], [5.376, 1.453, 10.104], [9.347, 8.955, 6.523], [9.806, 6.078, 4.761], [3.099, 7.923, 7.305], [11.211, 8.942, 11.411], [10.376, 12.046, 9.277], [10.119, 0.477, 6.119], [5.55, 4.225, 13.001], [12.71, 7.748, 5.994], [13.067, 12.58, 13.661], [5.89, 12.197, 2.318], [12.699, 13.233, 3.861], [0.237, 8.314, 9.06], [10.33, 9.781, 0.77], [0.049, 12.376, 9.913], [9.736, 13.741, 0.73], [7.428, 6.82, 11.39], [13.425, 8.509, 0.148], [9.308, 3.703, 13.586], [0.559, 2.137, 3.663], [12.975, 5.649, 11.506], [3.484, 12.167, 7.805], [3.447, 12.457, 11.539], [2.221, 1.176, 0.204], [11.801, 1.909, 9.519], [6.473, 10.092, 13.396], [12.661, 3.776, 6.315], [10.369, 2.997, 2.638], [6.295, 0.47, 13.478]]}}, "run_times": ["melt and quench on a learned NEP in LAMMPS, and an anneal on PET-MAD-S 1.6, 6 runs (98 to 102 atoms): 997 to 2,104 s each on 4 vCPUs (AMD EPYC).", "r²SCAN+rVV10 relaxation in VASP, 6 runs (98 to 102 atoms): 772 to 1,161 s each on 16 vCPUs (AMD EPYC, Intel Xeon).", "r²SCAN response to a field in VASP, with no result: 102 s on 16 vCPUs (AMD EPYC).", "r²SCAN+rVV10 elastic constants in VASP, 6 runs (98 to 102 atoms): 649 to 1,489 s each on 16 vCPUs (AMD EPYC, Intel Xeon).", "HSE06 levels in VASP, 4 runs (98 to 102 atoms): 158 to 280 s each on 16 vCPUs (AMD EPYC, Intel Xeon).", "r²SCAN optical spectrum in VASP, 4 runs (98 to 102 atoms): 364 to 783 s each on 16 vCPUs (AMD EPYC, Intel Xeon).", "r²SCAN response to a field in VASP, 3 runs (98 to 102 atoms): 1,506 to 2,687 s each on 16 vCPUs (AMD EPYC).", "r²SCAN+rVV10 force constants in VASP, 3 runs (98 to 102 atoms): 504 to 578 s each on 16 vCPUs (AMD EPYC, Intel Xeon)."]}